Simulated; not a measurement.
{"formula": "MgV2O6", "space_group": "C2/m", "property": "point defect", "of": {"defect": "Mo on V's site"}, "method": {"name": "DD-RSH-CAM supercell at one k-point, with the atoms held where r²SCAN left them after a search in PBEsol, and corrected for its size", "program": "VASP 6.6.1, with our DFT code for the band gap and the permittivities, and pydefect 0.10.1 for the correction", "known_error": "Seventeen donors' levels were 0.19 eV from measured ones on average, but the six deeper than 0.1 eV were 0.4 off and the worst 1.7."}, "notes": ["Charges from +1 to −1 were calculated, in a supercell of 72 atoms whose images lie 9.7 Å apart. There, at one mean-value k-point, away from Γ, VASP relaxed eight defect structures with PBEsol, and then, with r²SCAN, the best at each charge that the defect held. A relaxation stops, often at its first step in the second functional, once it is predicted to gain under 4 meV more in the first or 8 meV in the second, and that gain is counted. One that runs out of steps may have up to 50 meV left. The size correction (after Kumagai and Oba) uses a static permittivity of 8.1 to 19.4 by axis.", "VASP then ran DD-RSH-CAM on three of the defect's structures and on the perfect cell, with the atoms held. Those are the states that were stable in r²SCAN or might become so, and the hybrid hasn't tested any other charge. The valence-band top is the perfect cell's highest level, moved by r²SCAN's step from its k-point to the true top, and the gap of 5.4 eV is DD-RSH-CAM's by our DFT code. DD-RSH-CAM's share of exact exchange falls from 100% at short range to 21% at long range, which is the inverse of the crystal's electronic permittivity, and is half way between at 0.3 Å. Where a band edge is made of d levels whose shell isn't full, DD-RSH-CAM's gap can be far too wide: by 1 to 3 eV in the monoxides from MnO to NiO (Liu et al., 2020, J. Phys.: Condens. Matter 32, 015502). In our tests it is 0.7 eV too wide in TiO₂, whose shell is empty, and in LiCoO₂, whose cobalt has no moment, it is 6.5 eV where HSE06 gives 4.2.", "The remaining notes are on the crystal's structure and ground state.", "A real form can lie above another if it is made at high pressure or temperature. DFT can also misrank two forms, as r²SCAN puts rutile above anatase, and hcp Co above bcc.", "In our tests on thirteen oxides of pentavalent V, the gap in r²SCAN was from 13% narrower than the measured one to 30% wider, and more often wider."], "caution": "Some of these results are doubtful; see the notes after them.", "structure": {"cell": {"a": 9.327, "b": 3.439, "c": 6.784, "beta": 111.58}, "sites": [["Mg", "2a", 0, 0, 0], ["V", "4i", 0.1952, 0, 0.6596], ["O", "4i", 0.0416, 0, 0.7267], ["O", "4i", 0.3085, 0, 0.4364], ["O", "4i", 0.3488, 0, 0.8853]], "relaxed_in": "r²SCAN", "starting_structure": "a measured one from the Crystallography Open Database"}, "values": {"stable_charges": null, "transition_levels": null}, "ground_state": {"method": "r²SCAN", "program": "our DFT code", "energy_above_hull_meV_per_atom": 13, "magnetic_order": "none"}, "notes_on_the_results": {"notes": ["Its levels in DD-RSH-CAM aren't settled, since not every run finished soundly.", "Counting from the valence-band top, the study from r²SCAN's energies, in HSE06's gap of 4.2 eV, has (+1/0) at 3.28 eV. That puts (+1/0) 0.88 eV below HSE06's conduction-band bottom.", "These further numbers aren't settled. By DD-RSH-CAM's own states, at +1 and 0, (+1/0) lies 1.90 eV below the conduction-band bottom.", "The remaining notes are on the crystal's structure and ground state.", "The crystal lies 13 meV per atom above another structure of this formula, one built by analogy with a form of NiV₂O₆, in space group C2/c."]}, "run_times": {"this_property": ["Our DFT code, r²SCAN DFPT permittivity and Born charges with their ground state (9 atoms, 108 k-points, 108-point k-mesh for the density and further k-points of its own for the field's response): 5 s on 16 vCPUs (AMD EPYC).", "Our DFT code, RPA@r²SCAN dielectric matrix at one q-point with its ground state (9 atoms, 9 k-points, 908 empty bands, 150 eV screening cutoff): 9 s on 16 vCPUs (AMD EPYC).", "Our DFT code, DD-RSH-CAM single point (9 atoms, 108 k-points): 33 s on 16 vCPUs (AMD EPYC).", "Our DFT code, DD-RSH-CAM's screened stand-in single point with band energies (9 atoms, 108 k-points, bands at 6 k-points): 65 s on 16 vCPUs (AMD EPYC).", "Our DFT code, r²SCAN single point (9 atoms, 108 k-points): 7 s on 4 vCPUs (AMD EPYC).", "Our DFT code, HSE06 single point with band energies (9 atoms, 108 k-points, bands at 6 k-points): 45 s on 16 vCPUs (AMD EPYC).", "Our DFT code, r²SCAN single point with band energies (9 atoms, 240 k-points, bands at 4 k-points): 8 s on 4 vCPUs (AMD EPYC).", "Our DFT code, r²SCAN DFPT Γ-point phonons, permittivity and Born charges with their ground state (9 atoms, 108 k-points, 108-point k-mesh for the density and further k-points of its own for the field's response): 13 s on 16 vCPUs (AMD EPYC).", "pydefect, finite-size charge corrections, 9 runs: 2 to 3 s each on 4 vCPUs (Intel Xeon), summing to 21 s.", "Its runs, timed or not, include those on the perfect crystal, and the semilocal search for the defect's structures."]}}